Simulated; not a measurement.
{"formula": "CuInGa", "space_group": "F-43m", "property": "relaxed structure and formation energy", "method": {"name": "r²SCAN", "program": "dft", "known_error": "On alloys and other crystals with few anions or none in our tests, it missed measured formation enthalpies by 0.05 eV per atom and volumes by 1.5% on average. Its competing phases and elements may have used any of our builds. Put on one zero, their energies agreed within 0.13 meV per atom in nine of ten, but about one magnetic run in fifty ended in another state."}, "notes": ["A learned potential took the relaxation's first steps, and DFT finished it. No distortion of lower symmetry was looked for, except any that an order of spins or orbitals brings, so the crystal may be unstable against one.", "The hull is built from a list of measured and predicted phases of these elements, in the same method. Most of those were relaxed by a learned potential and then loosely by DFT, which in a few left the potential's cell as it was.", "In our tests the cohesive energies of 22 transition metals missed by 0.4 eV per atom on average, and a compound carries its elements' errors in proportion.", "The states at the Fermi level are averaged over about 0.1 eV.", "The formation energy is relative to fcc Cu, tetragonal In and α-Ga.", "Our list of phases has no other structure of this formula, so none was compared."], "structure": {"cell": {"a": 6.044}, "sites": [["Cu", "4a", 0, 0, 0], ["In", "4c", 0.25, 0.25, 0.25], ["Ga", "4d", 0.75, 0.75, 0.75]], "relaxed_in": "r²SCAN", "before_relaxation": {"source": "a calculated one from the Alexandria database", "space_group": "F-43m", "cell": {"a": 6.153}, "sites": [["Cu", "4a", 0, 0, 0], ["In", "4c", 0.25, 0.25, 0.25], ["Ga", "4d", 0.75, 0.75, 0.75]]}}, "values": {"formation_energy_eV_per_atom": -0.052, "energy_above_hull_meV_per_atom": 37, "cohesive_energy_eV_per_atom": 3.1, "band_gap_eV": 0.0, "states_at_fermi_level_per_eV_per_atom": 0.31, "unenhanced_sommerfeld_coefficient_mJ_per_K2_per_mol_of_atoms": 0.73, "density_g_per_cm3": 7.46, "volume_Å3_per_atom": 18.4, "magnetic_order": "none", "dimensions_of_bonding": 3, "is_polar": false, "nearest_neighbours_Å": {"Cu–Ga": 2.62, "Cu–In": 2.62}, "neighbours": {"Cu": "4 In at 2.62 Å and 4 Ga at 2.62 Å", "In": "4 Cu at 2.62 Å and 6 Ga at 3.02 Å", "Ga": "4 Cu at 2.62 Å and 6 In at 3.02 Å"}, "lowest_mixture_of_other_formulas": [{"formula": "CuGa2", "space_group": "Fm-3m", "share_of_atoms": 0.5, "formation_energy_eV_per_atom": -0.099, "structure_is_by_analogy": true}, {"formula": "CuIn2", "space_group": "Fm-3m", "share_of_atoms": 0.5, "formation_energy_eV_per_atom": -0.078, "structure_is_by_analogy": true}], "energy_above_that_mixture_meV_per_atom": 37}, "notes_on_the_results": {"notes": ["The CuGa₂ in the mixture lies 21 meV per atom below a measured form, which is in space group P4/mmm (COD 1524302).", "No lower state came from starting with parallel spins."]}, "run_times": {"relaxation_and_ground_state": ["The learned potential PET-MAD, first guess at the structure, which DFT may not use (3 atoms): 11 s on 4 vCPUs (Intel Xeon).", "r²SCAN single point, 4 runs (3 atoms): from 6 s to 17 s (both of those: 8×8×8 k-mesh, spin-polarised, light settings) on 4 vCPUs (Intel Xeon), summing to 42 s.", "r²SCAN relaxation, 2 runs (3 atoms): 9 s (9×9×9 k-mesh, 4 steps) and 43 s (16×16×16 k-mesh, 5 steps) on 4 vCPUs (Intel Xeon).", "r²SCAN single point with band energies (3 atoms, 9×9×9 k-mesh, bands at 132 k-points): 16 s on 4 vCPUs (Intel Xeon).", "Together these used 8.1 vCPU-minutes."]}}